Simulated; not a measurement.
{"title": "On α-cristobalite SiO₂(101) with 4.9 F per nm², SiBr(CH₃)₃ hands one Br to one Si atom, and leaves with one of the surface's halogen atoms", "sort": "barrier of a ligand exchange", "process": "A model of a step in thermal atomic layer etching. Materials and reagents are varied systematically, so this pair needn't be a known or workable etch.", "equation": "F* + SiBr(CH₃)₃ → Br* + SiF(CH₃)₃", "notation": "A star marks what is bound to the surface. Each gas is the one written molecule, though some would condense or form dimers, as those of Al and Ga do strongly.", "surface": "α-cristobalite SiO₂(101) with 4.9 F per nm². The reacting atom is one of the top Si atoms, chosen for its bonds to F. It starts with 3 O and 1 F as neighbours, of which 1 F is terminal. Only paths that hand the ligand to that atom were searched.", "series": [{"series": "On fluorides and fluorinated surfaces, SiBr(CH₃)₃ hands one Br to a metal atom, and leaves with one of the surface's halogen atoms", "what_changes": "the surface", "here": "α-cristobalite SiO₂(101) with 4.9 F per nm²"}, {"series": "On α-cristobalite SiO₂(101) with 4.9 F per nm², a reagent hands one Br to one Si atom, and leaves with one of the surface's halogen atoms", "what_changes": "the reagent", "here": "SiBr(CH₃)₃"}, {"series": "On α-cristobalite SiO₂(101) with 4.9 F per nm², Si(CH₃)₃L hands one L to one Si atom, and leaves with one of the surface's halogen atoms", "what_changes": "the ligand L", "here": "Br"}], "method": {"slab": "The slab was cut from the bulk crystal, with two sheets of tetrahedra. Its lowest layers are held at the bulk's places, and their cut bonds are capped with H. Its top was annealed with the learned potential PET-MAD-S 1.6, and r²SCAN+rVV10 then chose among several forms. For this record DFT relaxed all but the 40 held atoms of the slab's 104 (Si₃₂H₈O₅₆F₈), in a periodic cell of 12.86 by 12.86 Å at 99° (1.63 nm²) that is 25 Å high.", "dft": "Plane-wave PAW DFT, with a cutoff of 570 eV (around which the plane waves fade out), the Γ point alone, Gaussian smearing of 0.02 eV and a dipole correction. Each gas is one molecule in a box, at the same cutoff. Structures were converged on r²SCAN+rVV10's own forces, to 0.03 eV/Å unless a doubt says otherwise, by our optimiser, in which a learned potential only chooses the next point. Each energy is then a single point with a search for lower electronic states, magnetic ones included. The values in HSE06-D3(BJ), rev-vdW-DF2, RPBE and ωB97M-V are such single points on r²SCAN+rVV10's structures, and not those methods' own minima or saddles. RPBE has no dispersion term, so can put a state that dispersion binds, as it does a large adsorbed molecule, far too high.", "search": "Paths were searched with the potential PET-MAD (PET-MAD-S 1.6, learned from r²SCAN without spin), with D3(BJ) added. From 1 choice of reacting atoms it relaxed 224 poses with the bonds half made, tried to climb from 32 of them to saddles, and drove the bonds from 20 other starts, and found 27 paths, repeats included. 3 of the lowest paths were then tried in DFT. The record gives one that runs downhill from the gas if there is one, and otherwise the lowest, preferring those without side reactions. Each saddle has a negative curvature in DFT, and was followed down on both sides. A lower path, or another reaction altogether, may exist. Any barrier between the gas and the path's start wasn't searched for in DFT. Where a path's products lie above its saddle, it was ranked mostly by their energy in the potential. The potential also searched for deeper bound states, from about 30 starts in which the ligand had already passed. By the potential, none was deep enough for its rise to the products to exceed the path's largest.", "clusters": "A value “on a cluster” is the slab's in ωB97M-V, plus the named method's less ωB97M-V's on C3H12BrFO3Si2, which is cut from each structure around the reacting atoms, with H on its 3 cut bonds. A gas is its own cluster. Those runs are the DFT code's, all-electron and scalar-relativistic, with the functionals in x2c-TZVPPall with added diffuse functions, and with no counterpoise correction. CCSD(T) is on restricted Hartree–Fock orbitals, with a frozen core and frozen natural orbitals, in x2c-TZVPPall, and MP2 adds the step to x2c-QZVPPall with diffuse functions, without extrapolating. Whatever the cluster leaves out, such as most of a molecule's binding by dispersion, stays the hybrid's. As a test of the cut, the change from r²SCAN+rVV10 to ωB97M-V in the barrier differs by 0.02 eV between cluster and slab, or 1% of that value.", "zero_point_terms": "They are harmonic, from the vibrations of 19 atoms at and around the reacting bonds, with all the others held.", "warnings": "The optimiser's points go through the program's interface for dynamics, which can warn of a trajectory's energy whenever the search jumps to an unrelated structure. A real change of electronic state at a given structure shows against its single point, and is then listed as a doubt."}, "known_errors": ["This sort missed our check against the temperatures at which chlorosilanes begin to exchange Cl for F on fluoride powders, which tests only an order. Over 14 cases, the path's highest point over the free reagent in r²SCAN+rVV10 put 16 of 22 like pairs (73%) in the measured order, where the mark was 75% and chance gives 50%. No other reagent or sort of surface was tested. Si(CH₃)₄, which doesn't react, lay above SiCl₄ on 5 of the 5 fluorides that have both values, where the mark was 5 of 6. No single step's measured barrier was found.", "A search with twice the effort and another seed led DFT to a highest saddle or a product over 0.1 eV lower in 8 of 28 repeated cases (by up to 1.19 eV), and to another sort of outcome in 3. On bare oxides alone, it found a lower one in 4 of 7. A finer k-mesh changed 14 cases' energies by 0.003 eV on average (0.4% of their mean size), and by at most 0.01.", "Molecules and crystals passed our check of the changes between like cases, against measured or tabulated enthalpies, which include the vibrations that these energies lack. r²SCAN+rVV10's mean errors, with their shares of the enthalpies' mean size, were 0.17 eV (5%) for 19 sublimations of halides, 0.10 eV (9%) for 13 gaseous dimers and adducts, 0.31 eV (33%) for 9 gas reactions that each exchange two to four F for Cl (half of it from InF₃ alone) and 0.33 eV (35%) for 4 reactions that form gaseous acetylacetonates. In the first two groups its values mostly lie above the enthalpies. On r²SCAN+rVV10's structures the four shares were 4, 8, 50 and 52% in HSE06-D3(BJ); 11, 10, 39 and 46% in rev-vdW-DF2; 43, 42, 41 and 53% in RPBE; 4, 5, 35 and 24% in ωB97M-V.", "Energies are electronic ones, extrapolated to no smearing, with no zero-point, thermal or entropy terms and no spin–orbit coupling. They hold for this slab and coverage, and the slab's size wasn't varied for this case."], "reacting_bonds": {"site_and_mechanism": "Si goes to a terminal F of the same Si atom", "bonds_to_form": ["Br106–Si82", "Si105–F102"], "bonds_to_break": ["Si105–Br106"], "bonds_free_to_break_or_stay": ["F102–Si82"]}, "outcome": "One saddle was found on the path.", "values": [{"quantity": "barrier", "definition": "The energy of the saddle less that of the adsorbed complex. The path itself starts 0.06 eV above the latter, and no barrier between those two was calculated.", "eV": {"r²SCAN+rVV10": 1.91, "CCSD(T) on a cluster": 2.07, "HSE06-D3(BJ)": 1.96, "rev-vdW-DF2": 1.84, "RPBE": 2.08, "ωB97M-V": 1.88}, "agreement": "The slab's 4 methods with dispersion span 0.12 eV, or 6% of r²SCAN+rVV10's value.", "zero_point_term_to_add_eV": {"r²SCAN+rVV10": -0.01}}, {"quantity": "saddle's energy from the gas", "definition": "The energy of the saddle less that of the reactants apart. It's negative where the saddle lies below the gas's level.", "eV": {"r²SCAN+rVV10": 1.47, "CCSD(T) on a cluster": 1.62, "HSE06-D3(BJ)": 1.46, "rev-vdW-DF2": 1.47, "RPBE": 2.34, "ωB97M-V": 1.41}, "agreement": "The slab's 4 methods with dispersion agree on the sign, and span 0.06 eV, or 4% of r²SCAN+rVV10's value. RPBE, without dispersion, has the same sign as r²SCAN+rVV10.", "zero_point_term_to_add_eV": {"r²SCAN+rVV10": 0.01}}, {"quantity": "reverse barrier", "definition": "The energy of the saddle less that of the path's end.", "eV": {"r²SCAN+rVV10": 1.63, "CCSD(T) on a cluster": 1.76, "HSE06-D3(BJ)": 1.67, "rev-vdW-DF2": 1.58, "RPBE": 1.91, "ωB97M-V": 1.59}, "agreement": "The slab's 4 methods with dispersion span 0.09 eV, or 6% of r²SCAN+rVV10's value.", "zero_point_term_to_add_eV": {"r²SCAN+rVV10": 0.01}}, {"quantity": "largest rise", "definition": "Each method's own largest rise from one state to a later one, between the reactants and the products, among the states that it calculated. In r²SCAN+rVV10 it's from the adsorbed complex to the saddle.", "eV": {"r²SCAN+rVV10": 1.91, "CCSD(T) on a cluster": 2.07, "HSE06-D3(BJ)": 1.96, "rev-vdW-DF2": 1.84, "RPBE": 2.34, "ωB97M-V": 1.88}, "agreement": "The slab's 4 methods with dispersion span 0.12 eV, or 6% of r²SCAN+rVV10's value.", "zero_point_term_to_add_eV": {"r²SCAN+rVV10": -0.01}}, {"quantity": "adsorption energy", "definition": "The energy of the adsorbed complex less that of the reactants apart. It's negative where the gas binds, before it reacts. Only places near the reacting sites were searched.", "eV": {"r²SCAN+rVV10": -0.44, "CCSD(T) on a cluster": -0.45, "HSE06-D3(BJ)": -0.5, "rev-vdW-DF2": -0.37, "RPBE": 0.26, "ωB97M-V": -0.47}, "agreement": "The slab's 4 methods with dispersion agree on the sign, and span 0.13 eV, or 30% of r²SCAN+rVV10's value. RPBE, without dispersion, has the opposite sign to r²SCAN+rVV10.", "zero_point_term_to_add_eV": {"r²SCAN+rVV10": 0.03}}, {"quantity": "reaction energy", "definition": "The energy of the products apart less that of the reactants apart. It's negative where the step releases energy. The surface after was relaxed from this path's end, and may not be in its lowest form.", "eV": {"r²SCAN+rVV10": 0.19, "CCSD(T) on a cluster": 0.21, "HSE06-D3(BJ)": 0.15, "rev-vdW-DF2": 0.16, "RPBE": 0.24, "ωB97M-V": 0.16}, "agreement": "The slab's 4 methods with dispersion agree on the sign, and span 0.04 eV, or 21% of r²SCAN+rVV10's value. RPBE, without dispersion, has the same sign as r²SCAN+rVV10.", "zero_point_term_to_add_eV": {"r²SCAN+rVV10": -0.02}}, {"quantity": "reaction energy before anything leaves", "definition": "The energy of the path's end less that of the reactants apart.", "eV": {"r²SCAN+rVV10": -0.16, "CCSD(T) on a cluster": -0.14, "HSE06-D3(BJ)": -0.21, "rev-vdW-DF2": -0.11, "RPBE": 0.44, "ωB97M-V": -0.18}, "agreement": "The slab's 4 methods with dispersion agree on the sign, and span 0.10 eV, or 62% of r²SCAN+rVV10's value. RPBE, without dispersion, has the opposite sign to r²SCAN+rVV10.", "zero_point_term_to_add_eV": {"r²SCAN+rVV10": 0.0}}, {"quantity": "desorption energy of what leaves", "definition": "The energy of the products apart less that of the path's end. It includes the surface's relaxation afterwards, and no barrier to it was searched for.", "eV": {"r²SCAN+rVV10": 0.34, "CCSD(T) on a cluster": 0.35, "HSE06-D3(BJ)": 0.36, "rev-vdW-DF2": 0.27, "RPBE": -0.2, "ωB97M-V": 0.34}, "agreement": "The slab's 4 methods with dispersion agree on the sign, and span 0.09 eV, or 26% of r²SCAN+rVV10's value. RPBE, without dispersion, has the opposite sign to r²SCAN+rVV10.", "zero_point_term_to_add_eV": {"r²SCAN+rVV10": -0.02}}], "rate_constants": {"about": "log₁₀ of rates in s⁻¹ over one saddle at one site, by harmonic transition-state theory. Each takes its method's energies, and r²SCAN+rVV10's quantum vibrations of the atoms that the zero-point terms cover, with those under 50 cm⁻¹ raised to that. The spread is that of the methods with dispersion. It isn't the whole error, since tunnelling, other paths, anharmonic motion and the other atoms' entropy are left out. None is given where a barrier is too low for the theory, or from a molecule that the method binds by under 3kT. They haven't been checked against measurements, and aren't rates of growth or etching.", "tables": [{"of": "From the gas over the saddle. It's for a free site and an ideal gas at 1 Torr, and holds while adsorbed molecules mostly desorb again. None is given where they would mostly fill the site.", "rates": [{"celsius": 150, "log10_per_second": {"r²SCAN+rVV10": -17.8, "CCSD(T) on a cluster": -19.6, "HSE06-D3(BJ)": -17.6, "rev-vdW-DF2": -17.8, "RPBE": -28.2, "ωB97M-V": -17.1}, "spread_in_decades": 2.5}, {"celsius": 250, "log10_per_second": {"r²SCAN+rVV10": -14.3, "CCSD(T) on a cluster": -15.7, "HSE06-D3(BJ)": -14.1, "rev-vdW-DF2": -14.3, "RPBE": -22.7, "ωB97M-V": -13.7}, "spread_in_decades": 2.0}, {"celsius": 350, "log10_per_second": {"r²SCAN+rVV10": -11.9, "CCSD(T) on a cluster": -13.1, "HSE06-D3(BJ)": -11.7, "rev-vdW-DF2": -11.9, "RPBE": -18.9, "ωB97M-V": -11.4}, "spread_in_decades": 1.7}]}, {"of": "From the adsorbed complex over the saddle. The molecule can desorb instead, so this doesn't rank gases by how readily they react.", "rates": [{"celsius": 150, "log10_per_second": {"r²SCAN+rVV10": -10.7, "CCSD(T) on a cluster": -12.6, "HSE06-D3(BJ)": -11.2, "rev-vdW-DF2": -9.8, "RPBE": null, "ωB97M-V": -10.2}, "spread_in_decades": 2.8}, {"celsius": 250, "log10_per_second": {"r²SCAN+rVV10": -6.3, "CCSD(T) on a cluster": -7.9, "HSE06-D3(BJ)": -6.8, "rev-vdW-DF2": -5.7, "RPBE": null, "ωB97M-V": -6.0}, "spread_in_decades": 2.2}, {"celsius": 350, "log10_per_second": {"r²SCAN+rVV10": -3.4, "CCSD(T) on a cluster": -4.7, "HSE06-D3(BJ)": -3.7, "rev-vdW-DF2": -2.8, "RPBE": null, "ωB97M-V": -3.1}, "spread_in_decades": 1.9}]}, {"of": "Backwards from the path's end over the saddle. The molecule can desorb instead, so this doesn't rank gases by how readily they react.", "rates": [{"celsius": 150, "log10_per_second": {"r²SCAN+rVV10": -8.3, "CCSD(T) on a cluster": -9.9, "HSE06-D3(BJ)": -8.8, "rev-vdW-DF2": -7.7, "RPBE": null, "ωB97M-V": -7.9}, "spread_in_decades": 2.2}, {"celsius": 250, "log10_per_second": {"r²SCAN+rVV10": -4.6, "CCSD(T) on a cluster": -5.9, "HSE06-D3(BJ)": -5.0, "rev-vdW-DF2": -4.1, "RPBE": null, "ωB97M-V": -4.2}, "spread_in_decades": 1.8}, {"celsius": 350, "log10_per_second": {"r²SCAN+rVV10": -2.1, "CCSD(T) on a cluster": -3.1, "HSE06-D3(BJ)": -2.4, "rev-vdW-DF2": -1.7, "RPBE": null, "ωB97M-V": -1.8}, "spread_in_decades": 1.4}]}]}, "states": {"about": "All of these are r²SCAN+rVV10's, unless a key names another method. An atom's number is its place in the cell, and a bonded neighbour is any atom within about 1.3 times the sum of the covalent radii, which at a saddle can be a mere contact. Energies count from the surface before the step, with any arriving gas far away. An imaginary wavenumber is from DFT's curvature along a direction that the optimiser's model gave, so its size is a lower limit. A slab's gap and edges are those of the whole thin slab at its k-points, surface states and underside included, so they aren't the material's own. Where a molecule has no bound empty level, its LUMO is a state of its box. The dipole is the whole cell's, and is positive where its positive end is on top.", "in_order": [{"state": "the surface before the step", "is": "a minimum", "lengths_Å": {"F102–Si82": 1.57}, "bonded_neighbours_Å": {"Si82": "F102 1.57, O86 1.61, O80 1.61, O58 1.62", "F102": "Si82 1.57"}, "bader_charges_e": {"Si82": 3.37, "F102": -0.86}, "gap_eV": {"r²SCAN+rVV10": 7.07, "HSE06-D3(BJ)": 8.23}, "band_edges_from_the_vacuum_eV": {"r²SCAN+rVV10": {"highest_filled": -9.39, "lowest_empty": -2.32}, "HSE06-D3(BJ)": {"highest_filled": -10.29, "lowest_empty": -2.06}}, "dipole_e_Å": -1.07}, {"state": "the arriving gas", "is": "a molecule of SiC₃H₉Br", "lengths_Å": {"Si105–Br106": 2.25}, "bonded_neighbours_Å": {"Si105": "C107 1.86, C111 1.86, C115 1.86, Br106 2.25", "Br106": "Si105 2.25"}, "bader_charges_e": {"Si105": 2.9, "Br106": -0.76}, "homo_lumo_gap_eV": {"r²SCAN+rVV10": 6.69, "HSE06-D3(BJ)": 6.89}}, {"state": "the adsorbed complex", "is": "a minimum off the path, the lowest that was found with the gas whole, which may lie at another site", "energy_eV": -0.44, "lengths_Å": {"Si105–Br106": 2.27, "Br106–Si82": 3.74, "Br106–Si73": 3.86}, "bonded_neighbours_Å": {"Si73": "F97 1.57, O68 1.61, O71 1.61, O49 1.62", "Si82": "F102 1.57, O86 1.61, O80 1.61, O58 1.62", "Si105": "C115 1.86, C107 1.86, C111 1.86, Br106 2.27", "Br106": "Si105 2.27"}, "bader_charges_e": {"Si73": 3.37, "Si82": 3.37, "Si105": 2.89, "Br106": -0.73, "sum over the atoms from the gas": 0.04}, "gap_eV": {"r²SCAN+rVV10": 5.15, "HSE06-D3(BJ)": 5.95}, "dipole_e_Å": -0.7}, {"state": "the path's start", "is": "a minimum", "energy_eV": -0.38, "lengths_Å": {"Br106–Si82": 3.76, "Si105–F102": 4.16, "Si105–Br106": 2.27, "F102–Si82": 1.57}}, {"state": "the saddle", "is": "a saddle", "energy_eV": 1.47, "lengths_Å": {"Br106–Si82": 2.67, "Si105–F102": 2.01, "Si105–Br106": 2.85, "F102–Si82": 1.68}, "angles_deg": {"Si105–Br106–Si82": 77, "F102–Si82–Br106": 77, "Br106–Si105–F102": 68, "Si82–F102–Si105": 137}, "imaginary_wavenumber_per_cm": 100, "bonded_neighbours_Å": {"Si82": "O80 1.61, O86 1.61, O58 1.66, F102 1.68, Br106 2.67", "F102": "Si82 1.68, Si105 2.01", "Si105": "C107 1.85, C111 1.85, C115 1.86, F102 2.01, Br106 2.85", "Br106": "Si82 2.67, Si105 2.85"}, "bader_charges_e": {"Si82": 3.32, "F102": -0.92, "Si105": 2.89, "Br106": -0.66}, "gap_eV": {"r²SCAN+rVV10": 4.71, "HSE06-D3(BJ)": 5.5}, "dipole_e_Å": -0.4}, {"state": "the path's end", "is": "a minimum", "energy_eV": -0.16, "lengths_Å": {"Br106–Si82": 2.18, "Si105–F102": 1.62, "Si105–Br106": 4.3, "F102–Si82": 5.09}, "bonded_neighbours_Å": {"Si82": "O86 1.61, O80 1.61, O58 1.62, Br106 2.18", "F102": "Si105 1.62", "Si105": "F102 1.62, C115 1.86, C107 1.86, C111 1.86", "Br106": "Si82 2.18"}, "bader_charges_e": {"Si82": 3.25, "F102": -0.89, "Si105": 3.06, "Br106": -0.72}, "gap_eV": {"r²SCAN+rVV10": 5.67, "HSE06-D3(BJ)": 6.61}, "dipole_e_Å": -0.6}, {"state": "the surface after the step", "is": "a minimum", "lengths_Å": {"Br106–Si82": 2.17}, "bonded_neighbours_Å": {"Si82": "O86 1.61, O80 1.62, O58 1.62, Br106 2.17", "Br106": "Si82 2.17"}, "bader_charges_e": {"Si82": 3.25, "Br106": -0.71}, "gap_eV": {"r²SCAN+rVV10": 6.19, "HSE06-D3(BJ)": 7.05}, "band_edges_from_the_vacuum_eV": {"r²SCAN+rVV10": {"highest_filled": -8.4, "lowest_empty": -2.21}, "HSE06-D3(BJ)": {"highest_filled": -8.99, "lowest_empty": -1.95}}, "dipole_e_Å": -0.97}, {"state": "the leaving gas", "is": "a molecule of SiC₃H₉F", "lengths_Å": {"Si105–F102": 1.61}, "bonded_neighbours_Å": {"F102": "Si105 1.61", "Si105": "F102 1.61, C107 1.86, C111 1.86, C115 1.86"}, "bader_charges_e": {"F102": -0.88, "Si105": 3.06}, "homo_lumo_gap_eV": {"r²SCAN+rVV10": 7.31, "HSE06-D3(BJ)": 7.63}}]}, "structures": {"about": "Positions in Å of the reacting groups and the atoms that hold them, with the vacuum along +z. The minima and saddles are r²SCAN+rVV10's. The slab is periodic in its plane, so two bonded atoms may be printed a cell apart.", "the path's start": "O58 3.65 1.53 11.72; O80 2.18 3.56 12.39; Si82 3.49 2.72 12.80; O86 4.80 3.65 12.83; F102 3.30 2.09 14.22; Si105 1.86 4.79 17.04; Br106 3.15 5.50 15.32; C107 3.02 4.53 18.47; H108 2.45 4.19 19.35; H109 3.76 3.77 18.24; H110 3.54 5.45 18.74; C111 0.64 6.15 17.39; H112 -0.02 6.32 16.54; H113 0.02 5.88 18.25; H114 1.15 7.09 17.62; C115 1.03 3.22 16.52; H116 0.41 3.37 15.64; H117 1.77 2.44 16.29; H118 0.39 2.85 17.33", "the saddle": "O58 3.66 1.47 11.85; O80 2.25 3.49 12.33; Si82 3.57 2.75 12.90; O86 5.04 3.38 12.74; F102 3.27 1.78 14.23; Si105 2.67 2.04 16.13; Br106 3.36 4.52 14.90; C107 4.19 2.29 17.15; H108 4.19 1.56 17.96; H109 5.08 2.12 16.54; H110 4.26 3.30 17.55; C111 1.09 2.94 16.47; H112 0.53 3.10 15.55; H113 0.47 2.31 17.13; H114 1.26 3.91 16.93; C115 2.27 0.23 16.08; H116 1.49 0.00 15.35; H117 3.14 -0.39 15.85; H118 1.90 -0.06 17.07", "the path's end": "O58 3.67 1.62 11.68; O80 2.17 3.63 12.39; Si82 3.48 2.77 12.80; O86 4.77 3.74 12.85; F102 0.84 -1.12 14.76; Si105 0.76 -1.28 16.37; Br106 3.19 1.88 14.77; C107 2.48 -1.67 16.96; H108 2.53 -1.72 18.05; H109 2.82 -2.64 16.57; H110 3.20 -0.92 16.61; C111 0.12 0.32 17.05; H112 -0.89 0.52 16.69; H113 0.09 0.29 18.14; H114 0.75 1.17 16.75; C115 -0.42 -2.68 16.71; H116 -1.41 -2.46 16.31; H117 -0.07 -3.61 16.27; H118 -0.53 -2.84 17.78"}, "run_times": ["search for a molecule's low forms with the learned potential OrbMol-v2, 2 runs (14 atoms): 22 to 25 s each on 8 vCPUs (AMD EPYC, Intel Xeon).", "search for the step's paths with the learned potential PET-MAD and D3(BJ) (118 atoms): 2,755 s on 16 vCPUs (AMD EPYC).", "r²SCAN+rVV10 relaxation, with the learned potential PET-MAD choosing the steps, 7 runs (104 to 118 atoms): 36 to 137 s each on 16 vCPUs (AMD EPYC, Intel Xeon).", "r²SCAN+rVV10 single point, with a search for lower electronic states, 10 runs (104 to 118 atoms): 45 to 120 s each on 16 vCPUs (AMD EPYC, Intel Xeon, Intel Xeon 6975P-C, Intel Xeon Platinum 8488C).", "r²SCAN+rVV10 relaxation of a molecule in the DFT code, with the learned potential PET-MAD choosing the steps, 3 runs (14 atoms): 24 to 102 s each on 8 vCPUs (AMD EPYC, Intel Xeon).", "r²SCAN+rVV10 single point of a molecule in the DFT code, with a search for lower electronic states, 5 runs (14 atoms): 28 to 104 s each on 8 vCPUs (AMD EPYC, Intel Xeon).", "r²SCAN+rVV10 search for saddles and their ends in the DFT code, with the learned potential PET-MAD choosing the steps (118 atoms): 755 s on 16 vCPUs (AMD EPYC).", "rev-vdW-DF2 single point of a molecule in the DFT code, with a search for lower electronic states, 4 runs (14 atoms): 27 to 108 s each on 8 vCPUs (AMD EPYC, Intel Xeon).", "RPBE single point of a molecule in the DFT code, with a search for lower electronic states, 4 runs (14 atoms): 15 to 47 s each on 8 vCPUs (AMD EPYC, Intel Xeon).", "HSE06-D3(BJ) single point of a molecule in the DFT code, with a search for lower electronic states, 3 runs (14 atoms): 38 to 114 s each on 8 vCPUs (AMD EPYC, AMD EPYC 9755, Intel Xeon).", "ωB97M-V single point of a molecule in the DFT code, with a search for lower electronic states, 2 runs (14 atoms): 267 to 279 s each on 8 vCPUs (Intel Xeon).", "rev-vdW-DF2 single point, with a search for lower electronic states, 3 runs (104 atoms): 32 to 107 s each on 16 vCPUs (AMD EPYC, Intel Xeon).", "RPBE single point, with a search for lower electronic states, 3 runs (104 atoms): 19 to 32 s each on 16 vCPUs (AMD EPYC).", "HSE06-D3(BJ) single point, with a search for lower electronic states (104 atoms): 16 s on one H200.", "ωB97M-V single point, with a search for lower electronic states (104 atoms): 29 s on one H200.", "rev-vdW-DF2 single points on 4 structures in the DFT code, with a search for lower electronic states (118 atoms): 185 s on 16 vCPUs (AMD EPYC).", "RPBE single points on 4 structures in the DFT code, with a search for lower electronic states (118 atoms): 161 s on 16 vCPUs (Intel Xeon).", "HSE06-D3(BJ) single points on 4 structures in the DFT code, with a search for lower electronic states (118 atoms): 59 s on one H100.", "ωB97M-V single points on 4 structures in the DFT code, with a search for lower electronic states (118 atoms): 112 s on one H100.", "r²SCAN+rVV10 force constants by finite differences in the DFT code, 5 runs (104 to 118 atoms): 197 to 2,930 s each on 16 vCPUs (AMD EPYC, Intel Xeon).", "r²SCAN+rVV10 force constants by finite differences in the DFT code, 2 runs (14 atoms): 1,172 to 1,182 s each on 8 vCPUs (Intel Xeon).", "search for bound states with the learned potential PET-MAD and D3(BJ) (118 atoms): 352 s on 16 vCPUs (AMD EPYC).", "HSE06-D3(BJ) single point, with a search for lower electronic states, 2 runs (104 atoms): 127 to 380 s each on 16 vCPUs (AMD EPYC, Intel Xeon).", "ωB97M-V single point, with a search for lower electronic states, 2 runs (104 atoms): 360 to 997 s each on 16 vCPUs (AMD EPYC, Intel Xeon).", "search for low forms with the learned potential PET-MAD and D3(BJ) (104 atoms): 1,753 s on 16 vCPUs (AMD EPYC).", "r²SCAN+rVV10 relaxation of a molecule in the DFT code, with the learned potential OrbMol-v2 choosing the steps, 2 runs (14 atoms): 19 to 38 s each on 16 vCPUs (AMD EPYC).", "HSE06-D3(BJ) single point of a molecule in the DFT code, with a search for lower electronic states (14 atoms): 12 s on one H100.", "ωB97M-V single point of a molecule in the DFT code, with a search for lower electronic states (14 atoms): 16 s on one H100.", "a run of the DFT code that needed more memory (14 atoms): 55 s on 8 vCPUs (AMD EPYC).", "ωB97M-V single point of a molecule in the DFT code, with a search for lower electronic states (14 atoms): 18 s on one H200.", "single points of a molecule or a capped cluster in HSE06-D3(BJ), ωB97M-V, r²SCAN+rVV10, in a triple-zeta basis, in the DFT code, 7 runs (8 to 22 atoms): 5 to 45 s each on 8 vCPUs (AMD EPYC, AMD EPYC 9755, Intel Xeon).", "CCSD(T) of a molecule or a capped cluster in a triple-zeta basis, with MP2 in a quadruple-zeta one, in the DFT code, 2 runs (8 to 14 atoms): 16 to 141 s each on 8 vCPUs (AMD EPYC, Intel Xeon).", "CCSD(T) of a molecule or a capped cluster in a triple-zeta basis, with MP2 in a quadruple-zeta one, in the DFT code, 2 runs (8 to 14 atoms): 45 to 53 s each on 16 vCPUs (Intel Xeon).", "CCSD(T) of a molecule or a capped cluster in a triple-zeta basis, with MP2 in a quadruple-zeta one, in the DFT code, 3 runs (22 atoms): 52 to 133 s each on 32 vCPUs (AMD EPYC, Intel Xeon)."]}